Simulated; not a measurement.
{"formula": "K2ZnSnO4", "space_group": "I-4", "property": "electric field gradients and quadrupole couplings", "method": {"name": "r²SCAN", "program": "dft", "known_error": "In our tests on 74 crystals, 83 quadrupole couplings of various elements lay typically 10% from the measured ones, and within 25% four times in five, though small ones can be far off."}, "notes": ["The gradients are for atoms at rest. Vzz is the tensor's principal value of largest size. A coupling is the size of eQVzz/h, for the isotope's tabulated quadrupole moment Q (Stone, IAEA, INDC(NDS)-0833, 2021). A site's number counts its element's sites in the structure's order.", "Spin–orbit coupling is left out, which can move the gradients at and beside Sn. In our tests it moved some heavy elements' by next to nothing, and Bi's in Bi₂Se₃ by over half.", "The remaining notes are on the crystal's structure and ground state.", "The gap of an oxide of Zn, Cd, In or tetravalent Sn in r²SCAN is often half the real one."], "values": {"sites": {"K1": {"Vzz_1e21_V_per_m2": 2.93, "asymmetry": 0.0, "isotope": "39K", "quadrupole_coupling_size_MHz": 4.27, "highest_NQR_line_MHz": 2.14}, "K2": {"Vzz_1e21_V_per_m2": 1.85, "asymmetry": 0.0, "isotope": "39K", "quadrupole_coupling_size_MHz": 2.7, "highest_NQR_line_MHz": 1.35}, "Zn": {"Vzz_1e21_V_per_m2": 4.85, "asymmetry": 0.0, "Vzz_axis": "along c", "isotope": "67Zn", "quadrupole_coupling_size_MHz": 14.3, "highest_NQR_line_MHz": 4.29}, "Sn": {"Vzz_1e21_V_per_m2": 6.02, "asymmetry": 0.0}, "O": {"Vzz_1e21_V_per_m2": 8.68, "asymmetry": 0.25, "isotope": "17O", "quadrupole_coupling_size_MHz": 5.37, "highest_NQR_line_MHz": 1.59}}}, "structure": {"cell": {"a": 5.877, "c": 7.645}, "sites": [["K", "2a", 0, 0, 0], ["K", "2c", 0, 0.5, 0.25], ["Zn", "2b", 0, 0, 0.5], ["Sn", "2d", 0, 0.5, 0.75], ["O", "8g", 0.1505, 0.2561, 0.618]], "relaxed_in": "r²SCAN", "starting_structure": "a calculated one from the Alexandria database"}, "ground_state": {"method": "r²SCAN", "program": "dft", "energy_above_hull_meV_per_atom": 26, "magnetic_order": "none"}, "run_times": {"this_property": ["r²SCAN single point with electric field gradients (8 atoms, 7×7×7 k-mesh): 17 s on 4 vCPUs (Intel Xeon)."]}}